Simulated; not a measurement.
{"material": "amorphous SiO₂/largely crystalline HfO₂ with an oxide layer of Ho", "family": "dipole layers between amorphous silica and largely crystalline hafnia", "design": {"dopant": "Ho", "codopant": null, "share": 50}, "added_cations_1e14_per_cm2": {"Ho": 7.26}, "method": "Learned potentials made this structure. NEP89 quenched the two films, and PET-MAD relaxed them, and then, with every mass set to 25 u, melted the middle of the stack at 5000 K, held it at 3200 K for 4.5 ps, cooled it to 1400 K in 9 ps and then to 100 K, and relaxed it. r²SCAN in our DFT code at 500 eV (PAW, Γ point, dipole correction) then relaxed it for up to 12 steps, towards 0.12 eV/Å. Atoms tagged 0 stayed where the potentials put them, and those tagged 2 moved as one body. The undoped stacks' and crystalline oxides' values were calculated beforehand in our DFT code, with the same PAW files. A threshold shift is the vacuum step of a blank, which is the same stack with a layer of HfO₂, less this stack's. The learned potential is poor for open 4f shells, so it melted Y in place of Ho, and only the DFT relaxation tells the two apart. There Ho is trivalent, with its 4f electrons held in the core, so their levels are left out of the gap.", "check_against_measurements": "This method missed its check: for six elements, differences between mean shifts were 0.32 V off, where 0.25 was allowed and predicting no change gives 0.44. That supports a large change's direction, and not its size. The other quantities are unchecked. No measured shift was compared for Ho.", "limits": "There is no silicon channel, gate metal or fixed charge, and the layer was put at the interface by hand. The potentials have no explicit long-range electrostatics. PET-MAD's energies favour large dipoles more than r²SCAN's do, so it probably exaggerates differences between layers. The slab's free faces can set its gap. The melt's height is fixed by an assumed volume for each oxide, which the added thickness mostly repeats.", "note": "This is one small glass. Its step scatters from glass to glass by 0.6 to 1.2 V, depending on the layer, so only the mean of many is a prediction. A state's shares are as our DFT code divides it among the atoms, and another division would give other shares.", "caution": "Some of these results are doubtful; see the notes after them.", "zero_of_the_shifts": "The blank only adds HfO₂ to HfO₂, which should shift nothing, yet its vacuum step lies 0.26 ± 0.05 V from that of the stack with no layer, for an unknown cause. So the zero of these shifts is unsure by about that much, and those from the blank were mostly more negative than the measured ones.", "threshold_shift_of_all_cells_V": {"mean": -0.288, "standard_error": 0.065, "cells": 128, "mean_from_the_stack_with_no_layer": -0.023}, "r2SCAN": {"vacuum_step_hafnia_less_silica_eV": -0.8, "slab_gap_eV": 4.129, "highest_filled_state_shares": {"Si": 0.0, "O": 0.93, "Hf": 0.01, "Ho": 0.06}, "lowest_empty_state_shares": {"Si": 0.0, "O": 0.39, "Hf": 0.6, "Ho": 0.0}, "threshold_shift_V": -0.441, "largest_force_left_eV_per_angstrom": 0.098, "dopants": {"Ho": {"effective_coordination_number": 5.21, "oxygen_bond_angstrom": 2.246, "share_of_its_oxygens_on_Si": 0.44, "share_of_its_oxygens_on_Hf": 0.56}}, "Si_O_Si_bridges": 42, "oxygens_on_one_Si": 12, "O_O_bonds": 0}, "structure_from_the_learned_potentials": {"cell_angstrom": [10.5, 10.5, 29.0], "elements": "Si Si O O O O Si Si O Si Si Si O O Si O O O O O Si Si Si O Si Si O O Si Si O Si O O O O O Si Si O O O O O O O O O O O Si O Si O O O Si O O O Si O O O O O O O O Si Si O O O O O Hf Hf Hf O O O Hf O O O O O Hf O Hf O Hf O O O O Hf O O Hf O Hf Hf Hf O O Hf Hf O Hf O O O O O Hf O O O O O Hf Hf Hf O Hf O Hf O O O O O O Hf O O O O O Hf O Hf O O O O Ho O O O Ho O O Ho Ho Ho Ho O Ho O Ho O", "tags": "11101110100010000010101010011111000100001110011001001010010111100110010111211111121212222121212112221222111211222212111221212112221111222222112111111111111111111111", "positions_angstrom": [[1.208, 1.528, 13.43], [8.361, 0.873, 9.214], [1.828, 5.636, 9.548], [2.651, 1.291, 7.216], [2.026, 5.661, 16.247], [8.196, 8.013, 13.025], [3.096, 4.63, 15.647], [8.625, 1.405, 6.106], [8.462, 2.155, 16.15], [2.862, 2.906, 7.146], [1.826, 6.92, 8.499], [10.411, 3.842, 6.057], [2.795, 3.117, 16.208], [6.499, 3.457, 7.38], [7.624, 4.631, 7.424], [4.256, 3.054, 6.225], [7.015, 5.874, 6.6], [8.949, 10.359, 5.684], [9.602, 5.844, 15.458], [7.37, 8.236, 5.558], [5.748, 5.638, 14.832], [3.783, 0.12, 7.253], [2.259, 4.072, 9.873], [3.461, 9.398, 6.222], [7.349, 7.741, 11.706], [7.291, 8.768, 8.764], [8.755, 1.414, 7.749], [6.369, 4.366, 14.066], [5.779, 2.88, 13.907], [6.692, 5.164, 10.196], [5.856, 8.441, 11.827], [3.05, 3.759, 12.806], [2.096, 7.242, 5.353], [6.136, 8.044, 7.874], [7.091, 1.838, 5.62], [1.69, 2.974, 12.876], [9.135, 4.276, 6.969], [0.604, 6.722, 5.84], [6.324, 7.329, 6.41], [3.176, 3.6, 8.605], [0.28, 1.108, 12.153], [0.403, 1.908, 14.798], [5.313, 5.9, 9.813], [7.843, 4.937, 8.987], [9.776, 2.42, 5.474], [7.158, 6.093, 11.502], [1.584, 8.348, 9.223], [1.421, 3.504, 6.639], [3.222, 7.095, 7.676], [3.112, 4.4, 11.294], [3.409, 7.758, 6.198], [8.639, 8.682, 7.805], [6.513, 2.184, 11.237], [4.869, 7.239, 5.689], [2.98, 4.844, 13.989], [10.0, 7.893, 5.575], [8.78, 8.806, 6.156], [1.94, 0.299, 10.33], [7.026, 10.352, 9.012], [6.841, 2.06, 12.922], [0.654, 1.275, 10.569], [7.833, 1.864, 10.371], [1.163, 2.84, 10.148], [5.224, 0.85, 7.029], [3.758, 9.966, 8.714], [8.885, 6.01, 19.768], [6.27, 3.749, 10.918], [0.204, 5.249, 5.22], [0.657, 6.54, 7.458], [2.652, 9.439, 9.8], [5.748, 2.313, 6.508], [9.902, 0.624, 9.768], [6.276, 0.779, 18.071], [6.247, 2.442, 20.124], [7.904, 2.515, 23.775], [5.304, 1.172, 11.055], [7.597, 2.441, 18.065], [5.032, 4.085, 19.667], [4.926, 7.91, 19.686], [8.768, 4.21, 17.856], [3.725, 2.483, 19.945], [2.654, 6.02, 23.768], [9.975, 7.769, 19.568], [10.346, 2.518, 23.718], [3.349, 7.398, 18.588], [7.906, 6.014, 23.77], [2.647, 9.519, 23.772], [10.3, 7.77, 21.761], [9.05, 7.767, 23.348], [0.877, 7.794, 18.071], [6.464, 9.515, 22.247], [8.914, 9.477, 19.9], [9.051, 0.764, 23.35], [0.941, 5.994, 20.079], [7.577, 4.261, 21.958], [6.048, 7.875, 18.05], [8.7, 7.832, 17.877], [3.798, 0.766, 23.348], [5.05, 0.765, 21.763], [7.579, 0.762, 21.962], [2.266, 2.71, 18.502], [5.05, 7.764, 21.761], [3.798, 7.768, 23.345], [3.8, 4.267, 23.349], [10.126, 0.762, 19.613], [6.246, 9.527, 20.077], [0.974, 2.568, 20.157], [1.214, 6.02, 22.242], [7.483, 9.453, 18.325], [5.892, 5.994, 20.007], [6.464, 6.014, 22.247], [7.578, 7.766, 21.96], [5.05, 4.265, 21.765], [10.301, 0.766, 21.762], [1.009, 9.691, 19.892], [10.347, 6.019, 23.715], [1.933, 6.035, 18.241], [5.05, 6.724, 13.853], [3.292, 0.979, 18.027], [2.328, 7.77, 21.953], [2.329, 0.769, 21.956], [7.134, 9.319, 16.19], [6.463, 2.512, 22.248], [10.275, 0.6, 16.261], [1.211, 9.519, 22.242], [8.928, 0.381, 17.889], [4.848, 0.808, 19.584], [10.342, 9.519, 23.717], [1.215, 2.518, 22.244], [2.653, 2.519, 23.773], [1.436, 10.101, 16.486], [3.819, 9.311, 16.737], [8.882, 2.448, 19.677], [0.784, 4.265, 18.087], [5.089, 9.515, 23.715], [9.051, 4.263, 23.345], [5.095, 2.515, 23.721], [5.096, 6.019, 23.721], [7.899, 9.515, 23.78], [2.329, 4.268, 21.958], [0.59, 1.607, 17.933], [9.954, 4.261, 19.644], [10.301, 4.264, 21.759], [2.363, 9.32, 18.169], [9.301, 9.968, 14.987], [6.219, 3.961, 18.047], [7.805, 8.162, 10.177], [2.522, 0.599, 13.678], [7.322, 0.53, 14.906], [6.822, 6.464, 15.733], [3.349, 8.701, 11.075], [4.364, 2.862, 13.087], [7.377, 5.977, 18.058], [4.625, 5.141, 15.924], [5.595, 2.053, 15.257], [8.75, 7.75, 15.155], [5.308, 8.295, 15.734], [10.118, 4.007, 16.104], [4.424, 10.247, 12.337], [5.169, 10.072, 14.364], [4.501, 6.776, 11.567], [3.74, 9.6, 19.74], [3.578, 0.769, 15.743], [3.338, 4.588, 18.669]]}, "structure_after_r2SCAN": {"cell_angstrom": [10.5, 10.5, 29.0], "elements": "Si Si O O O O Si Si O Si Si Si O O Si O O O O O Si Si Si O Si Si O O Si Si O Si O O O O O Si Si O O O O O O O O O O O Si O Si O O O Si O O O Si O O O O O O O O Si Si O O O O O Hf Hf Hf O O O Hf O O O O O Hf O Hf O Hf O O O O Hf O O Hf O Hf Hf Hf O O Hf Hf O Hf O O O O O Hf O O O O O Hf Hf Hf O Hf O Hf O O O O O O Hf O O O O O Hf O Hf O O O O Ho O O O Ho O O Ho Ho Ho Ho O Ho O Ho O", "tags": "11101110100010000010101010011111000100001110011001001010010111100110010111211111121212222121212112221222111211222212111221212112221111222222112111111111111111111111", "positions_angstrom": [[1.309, 1.615, 13.26], [8.357, 0.868, 9.198], [1.814, 5.655, 9.547], [2.651, 1.291, 7.216], [2.128, 5.782, 15.9], [8.096, 8.177, 12.964], [3.222, 4.751, 15.37], [8.625, 1.405, 6.106], [8.558, 2.237, 15.802], [2.862, 2.906, 7.146], [1.826, 6.92, 8.499], [10.411, 3.842, 6.057], [2.94, 3.229, 15.894], [6.499, 3.457, 7.38], [7.624, 4.631, 7.424], [4.256, 3.054, 6.225], [7.015, 5.874, 6.6], [8.949, 10.359, 5.684], [9.739, 5.931, 15.078], [7.37, 8.236, 5.558], [5.871, 5.742, 14.616], [3.783, 0.12, 7.253], [2.242, 4.085, 9.828], [3.461, 9.398, 6.222], [7.306, 7.794, 11.645], [7.291, 8.768, 8.764], [8.755, 1.414, 7.749], [6.436, 4.438, 13.861], [5.883, 2.934, 13.783], [6.69, 5.229, 10.172], [5.81, 8.493, 11.63], [3.184, 3.788, 12.635], [2.096, 7.242, 5.353], [6.136, 8.044, 7.874], [7.091, 1.838, 5.62], [1.806, 3.041, 12.69], [9.135, 4.276, 6.969], [0.604, 6.722, 5.84], [6.324, 7.329, 6.41], [3.176, 3.6, 8.605], [0.296, 1.182, 12.066], [0.527, 2.066, 14.606], [5.333, 5.991, 9.774], [7.843, 4.937, 8.987], [9.776, 2.42, 5.474], [7.168, 6.143, 11.476], [1.55, 8.37, 9.168], [1.421, 3.504, 6.639], [3.222, 7.095, 7.676], [3.23, 4.392, 11.13], [3.409, 7.758, 6.198], [8.639, 8.682, 7.805], [6.517, 2.256, 11.117], [4.869, 7.239, 5.689], [3.161, 4.968, 13.71], [10.0, 7.893, 5.575], [8.78, 8.806, 6.156], [1.931, 0.339, 10.248], [7.026, 10.352, 9.012], [6.914, 2.115, 12.766], [0.639, 1.305, 10.482], [7.846, 1.944, 10.27], [1.12, 2.874, 10.057], [5.224, 0.85, 7.029], [3.758, 9.966, 8.714], [8.979, 6.126, 19.408], [6.242, 3.816, 10.858], [0.204, 5.249, 5.22], [0.657, 6.54, 7.458], [2.611, 9.451, 9.762], [5.748, 2.313, 6.508], [9.884, 0.588, 9.748], [6.386, 0.873, 17.724], [6.343, 2.567, 19.738], [8.0, 2.636, 23.395], [5.312, 1.252, 10.906], [7.667, 2.565, 17.69], [5.12, 4.208, 19.294], [5.017, 8.026, 19.316], [8.845, 4.332, 17.494], [3.827, 2.604, 19.577], [2.75, 6.14, 23.388], [10.077, 7.881, 19.201], [10.441, 2.639, 23.338], [3.437, 7.501, 18.237], [8.002, 6.134, 23.39], [2.743, 9.64, 23.392], [10.395, 7.891, 21.381], [9.146, 7.888, 22.968], [0.967, 7.906, 17.696], [6.559, 9.636, 21.867], [9.003, 9.573, 19.553], [9.147, 0.885, 22.97], [1.026, 6.108, 19.702], [7.672, 4.382, 21.578], [6.149, 7.994, 17.692], [8.802, 7.93, 17.501], [3.893, 0.887, 22.968], [5.145, 0.886, 21.383], [7.674, 0.883, 21.582], [2.372, 2.825, 18.143], [5.146, 7.885, 21.381], [3.893, 7.888, 22.965], [3.896, 4.388, 22.969], [10.22, 0.873, 19.261], [6.336, 9.641, 19.715], [1.068, 2.709, 19.789], [1.31, 6.14, 21.862], [7.58, 9.567, 17.986], [5.995, 6.112, 19.627], [6.56, 6.134, 21.866], [7.673, 7.887, 21.58], [5.145, 4.386, 21.385], [10.397, 0.887, 21.382], [1.1, 9.791, 19.533], [10.442, 6.14, 23.335], [2.017, 6.15, 17.881], [5.163, 6.843, 13.658], [3.405, 1.092, 17.68], [2.423, 7.891, 21.573], [2.424, 0.89, 21.576], [7.267, 9.419, 15.873], [6.558, 2.633, 21.868], [10.393, 0.694, 15.968], [1.307, 9.64, 21.862], [9.041, 0.472, 17.547], [4.945, 0.92, 19.218], [10.437, 9.64, 23.337], [1.31, 2.639, 21.864], [2.748, 2.64, 23.393], [1.569, 10.206, 16.143], [3.961, 9.419, 16.419], [8.976, 2.555, 19.291], [0.867, 4.367, 17.704], [5.184, 9.636, 23.335], [9.146, 4.384, 22.965], [5.19, 2.636, 23.341], [5.192, 6.14, 23.341], [7.995, 9.636, 23.4], [2.424, 4.389, 21.578], [0.721, 1.683, 17.615], [10.045, 4.366, 19.271], [10.396, 4.385, 21.379], [2.462, 9.419, 17.815], [9.448, 10.057, 14.683], [6.308, 4.091, 17.684], [7.857, 8.172, 10.147], [2.612, 0.668, 13.46], [7.476, 0.584, 14.583], [6.967, 6.552, 15.492], [3.29, 8.713, 11.038], [4.444, 2.852, 13.006], [7.464, 6.086, 17.757], [4.734, 5.273, 15.698], [5.762, 2.107, 15.131], [8.887, 7.85, 14.992], [5.46, 8.41, 15.435], [10.176, 4.1, 15.768], [4.447, 10.303, 12.15], [5.295, 10.186, 14.094], [4.451, 6.828, 11.503], [3.839, 9.714, 19.376], [3.741, 0.865, 15.465], [3.419, 4.716, 18.325]]}, "notes_on_the_results": {"known_limit": "Where our DFT code holds a lanthanide's 4f shell in the core, it uses pslibrary's PAW files with an added f projector. That projector was set by agreement with VASP, so a repeat in VASP isn't wholly independent. "}, "run_times": ["melt and quench of 2 cells with the learned potential PET-MAD, 64 runs (164 atoms): 2,412 to 5,199 s each on 4 vCPUs (AMD EPYC, Intel Xeon).", "r²SCAN relaxation in our DFT code, 128 runs (164 atoms): 117 to 1,041 s each on 16 vCPUs (AMD EPYC, Intel Xeon).", "HSE06 single point in our DFT code, 4 runs (164 atoms): 493 to 879 s each on 16 vCPUs (AMD EPYC, Intel Xeon)."]}